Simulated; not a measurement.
{"formula": "La2Ni3ZnGe4", "space_group": "P-4m2", "property": "optical response and colour of a metal", "method": {"name": "r²SCAN", "program": "dft", "known_error": "In our tests on 21 metals, its reflectance near 633 nm missed the measured one by 4 percentage points in the median, but by 19 to 28 in copper, TiN and AuAl₂, and in an earlier test by 38 in VN."}, "notes": ["The spectrum is that of independent particles, without local fields or spin–orbit coupling. The free electrons' damping isn't calculated, but taken as 0.1 eV. The transitions between bands are smeared by 0.1 eV, and their lifetimes, which would smooth peaks and dips, are left out.", "A reflectance is a flat surface's at normal incidence, and the colour is that of its mirror reflection in daylight. They and ε are means over polarisations. The film is free-standing and has that mean ε, and the sunlight is AM1.5G. The sphere is far smaller than the wavelength, and a value for a range is a mean over photon energy.", "r²SCAN misplaces the f levels of La, so the transitions from or to them are unreliable.", "The lowest plasmon is taken as the first energy at which ε₁ rises through zero with an ε₂ under 2, or under 5 if that zero is sharp. The strongest peak of energy loss can lie far higher. Over 8 eV ε₁ often grazes zero, so the plasmon can be many eV wide, and another zero could have counted. Its energy hasn't been tested against measurement."], "structure": {"cell": {"a": 4.207, "c": 9.923}, "sites": [["La", "2g", 0, 0.5, 0.2547], ["Ni", "1a", 0, 0, 0], ["Ni", "2g", 0, 0.5, 0.6175], ["Zn", "1b", 0.5, 0.5, 0], ["Ge", "1c", 0.5, 0.5, 0.5], ["Ge", "1d", 0, 0, 0.5], ["Ge", "2g", 0, 0.5, 0.8615]], "relaxed_in": "r²SCAN", "starting_structure": "a calculated one from the Alexandria database"}, "values": {"unscreened_plasma_energy_of_free_electrons_eV": 4.42, "least_unscreened_plasma_energy_over_polarisations_eV": 3.06, "polarisation_of_plasmon_and_onset": "across c", "lowest_plasmon_eV": 15.03, "interband_onset_eV": null, "reflectance_percent": {"450 nm": 43, "550 nm": 44, "633 nm": 44, "650 nm": 44}, "permittivity_at_633_nm": {"ε1": 2.5, "ε2": 13}, "interband_ε2": {"0.5 eV": 42, "0.75 eV": 34, "1 eV": 25, "1.25 eV": 18, "1.5 eV": 14, "2 eV": 13, "3 eV": 13, "5 eV": 11}, "colour_CIELAB": {"L*": 72, "a*": 0, "b*": 0, "C*": 0}, "sunlight_absorbed_by_an_opaque_piece_percent": 46, "daylight_through_a_10_nm_film_percent": 32, "width_of_hyperbolic_range_eV": 0.0, "absorption_of_a_small_sphere_in_water_um2_per_um3": {"400 to 700 nm": 16, "700 to 1350 nm": 8.1}, "mean_interband_ε2_from_800_to_2500_nm": 25}, "ground_state": {"method": "r²SCAN", "program": "dft", "energy_above_hull_meV_per_atom": 7, "magnetic_order": "none"}, "notes_on_the_results": {"notes": ["The free electrons' plasma energy is 4.42 eV (5.0 across c and 3.1 along c). The plasmon is given for light polarised across c, where the crystal conducts best. That polarisation's ε₁ first rises through zero at 1.71 eV, but with an ε₂ of 15 that is too damped to count as a plasmon. The lowest zero that is sharp, or has little loss, is the plasmon at 15.03 eV.", "For light polarised across c, the ε₂ of the transitions between bands is already over 1 at 0.3 eV, the lowest energy that is looked at, so no onset is given. A clear window, in which it stays under 1 just above the plasmon, is looked for only where the plasmon lies under 5 eV.", "At 633 nm, depending on the polarisation, it reflects 46% across c and 40% along c, a contrast of 6 points.", "The absorption of a small sphere of it in water has no strong, clear peak between 0.5 and 5 eV, but rises to 46 μm² per μm³ by 5 eV. The sphere's plasmon needs ε₁ near −3.5 and a small ε₂.", "From 4.58 eV to 5.05 eV, ε₁ is negative for one polarisation and positive for another, and that is the widest of several such stretches. But to count as hyperbolic it has to be larger in size than ε₂ in both, and no such range is 0.05 eV wide. Within that stretch it comes nearest at 4.84 eV, where ε is −2.0 + 12i across c and 1.2 + 9.9i along c."]}, "run_times": {"this_property": ["r²SCAN single point with independent-particle optics (10 atoms, 300 k-points, 75-point k-mesh for the optics, 165 bands, k·p interpolation between the k-points): 1.9 min on 4 vCPUs (AMD EPYC)."]}}